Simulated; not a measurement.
{"material": "amorphous La₈₈Si₁₂ oxynitride with 18% N", "nominal_atomic_percent": {"La": 36.2, "N": 10.6, "O": 48.27, "Si": 4.94}, "how_its_cells_were_made": "The learned potential PET-MAD-S 1.6 cooled 6 melts of about 102 atoms (starting temperature 3500 to 4000 K) at 77 to 240 K/ps, with its pressure corrected to DFT's, to 45% of their starting temperature, and then to 300 K in a few ps. VASP, in r²SCAN+rVV10 without spin, then relaxed each glass's atoms and volume at 0 K. Springs kept the hot anions from pairing. So fast a quench leaves more disorder than a real glass has, and the composition may really crystallise or unmix.", "cell": "Number 1 of 6. One cell's values scatter about the glass's.", "atoms_in_the_cell": {"La": 37, "N": 11, "O": 49, "Si": 5}, "structure": {"method": "A learned potential's quench, last relaxed in r²SCAN+rVV10 by our DFT code.", "cubic_cell_side_angstrom": 11.948, "positions_angstrom": {"La": [[1.92, 1.25, 11.76], [0.42, 8.4, 1.96], [3.51, 3.22, 2.37], [7.19, 6.08, 7.91], [7.14, 2.33, 7.95], [5.29, 4.03, 10.85], [0.8, 7.66, 6.28], [5.2, 8.86, 5.99], [10.56, 4.89, 7.47], [7.52, 2.29, 1.57], [10.56, 10.65, 4.36], [7.66, 11.1, 7.26], [6.29, 8.8, 10.12], [11.32, 0.35, 7.81], [10.6, 0.47, 1.03], [8.62, 5.94, 11.25], [6.65, 4.56, 4.61], [3.2, 6.49, 3.76], [9.84, 2.85, 4.34], [5.65, 0.28, 11.53], [9.67, 6.63, 4.15], [9.69, 8.66, 8.0], [9.14, 9.27, 1.01], [11.92, 3.98, 1.05], [5.32, 0.83, 4.63], [3.64, 0.52, 8.15], [4.41, 9.82, 2.38], [9.7, 2.74, 10.32], [1.36, 2.24, 5.73], [2.91, 6.2, 0.2], [2.81, 9.87, 11.14], [3.19, 7.28, 8.54], [11.77, 7.07, 10.56], [1.73, 11.89, 3.18], [3.88, 4.57, 6.87], [1.45, 3.96, 9.45], [6.25, 7.11, 1.92]], "N": [[3.65, 10.64, 4.64], [0.05, 4.29, 5.5], [2.86, 8.12, 1.79], [8.35, 0.85, 11.67], [7.27, 2.46, 4.05], [3.51, 5.04, 9.36], [7.29, 8.86, 7.61], [1.87, 11.89, 6.64], [11.76, 10.88, 2.34], [9.93, 10.64, 10.8], [9.08, 0.72, 8.86]], "O": [[2.63, 2.63, 7.71], [0.96, 9.83, 5.02], [6.19, 11.9, 2.46], [1.62, 4.57, 3.11], [4.3, 4.47, 4.44], [5.09, 2.32, 0.73], [8.84, 11.42, 2.74], [7.26, 10.98, 9.93], [0.76, 6.23, 0.68], [2.8, 9.18, 6.77], [11.49, 2.73, 8.24], [3.2, 1.77, 4.2], [5.09, 9.91, 11.94], [7.77, 5.93, 2.97], [1.24, 1.88, 1.95], [7.48, 7.92, 0.1], [2.94, 11.48, 1.25], [7.09, 9.44, 2.48], [5.15, 7.8, 3.93], [6.45, 6.2, 10.04], [7.63, 3.93, 11.81], [5.68, 0.53, 6.93], [10.94, 4.75, 10.85], [7.06, 10.88, 4.76], [8.86, 4.79, 5.66], [10.21, 7.41, 0.42], [5.65, 2.12, 9.63], [0.65, 6.06, 8.41], [2.3, 3.7, 11.86], [9.94, 10.7, 6.71], [3.57, 0.17, 10.41], [8.51, 4.04, 8.7], [10.13, 8.63, 3.2], [6.12, 4.1, 6.95], [10.93, 4.84, 3.13], [0.63, 11.54, 10.23], [11.2, 1.12, 5.27], [4.62, 5.36, 1.65], [11.68, 9.32, 9.1], [0.25, 9.37, 11.66], [9.88, 2.47, 2.04], [0.52, 6.73, 4.06], [2.18, 7.68, 10.55], [11.66, 2.06, 11.47], [2.63, 6.41, 6.04], [5.14, 6.8, 7.08], [9.43, 6.73, 9.17], [10.42, 7.24, 6.33], [4.23, 9.24, 9.31]], "Si": [[11.56, 10.28, 10.45], [7.34, 10.92, 3.13], [8.7, 11.78, 10.31], [2.34, 10.46, 5.8], [0.35, 5.06, 4.05]]}}, "density": {"method": "The volume that VASP's r²SCAN+rVV10 gave after the learned potential's quench.", "known_error": "It was 4% from the measured density (root mean square) in 45 oxide glasses and dense films.", "g_per_cm3": 6.05}, "thermal_conductivity": {"method": "Calculated by the harmonic theory of Allen and Feldman, in r²SCAN+rVV10 without spin, by our plane-wave PAW DFT code. That relaxed the cell's atoms again at its volume, to 0.003 eV/Å, and found its force constants by perturbation theory, at 500 eV and Γ. They were interpolated to 4×4×4 wavevectors, with the long-ranged forces of the Born charges. A mode's diffusivity sums its couplings to the others by the heat flux, and we gave that sum's delta function a Gaussian's standard deviation of 0.79 meV, which is four spacings of the lower half of the modes. The modes have Bose–Einstein statistics, and the structure is frozen at every temperature. Anharmonicity, the long free paths of sound waves, any electrons' heat and a film's interfaces are left out.", "known_error": "It usually reads low, and it failed its check on films. For about 55 bulk oxide glasses at room temperature, it gave a median 0.8 of the measured value, and 0.65 to 1.1 for eight in ten. About a quarter of those were measured as diffusivities, which we multiplied by our own heat capacities. For 19 oxide and nitride films the median was 0.8 too, but that range was 0.5 to 1.6, and it predicted the changes between one laboratory's films no better than assuming none. In–Zn and In–Ga–Zn oxides read 0.45 to 0.75, and no oxide of Hf or Zr could be checked. Other temperatures are nearly unchecked, and the cold values can be much lower still, as Si₃N₄'s was at 100 K.", "cautions": ["Some of these results are doubtful; see the notes after them."], "at_300_k_w_per_m_k": 0.722, "along_x_y_and_z_at_300_k_w_per_m_k": [0.746, 0.739, 0.681], "by_temperature_w_per_m_k": {"100 K": 0.427, "150 K": 0.553, "200 K": 0.634, "250 K": 0.687, "300 K": 0.722, "400 K": 0.763, "500 K": 0.784, "600 K": 0.796}, "notes_on_the_results": {"cautions": ["In this cell, some interpolated modes away from Γ are imaginary, and are left out."]}}, "dielectric_response": {"method": "Perturbation theory in r²SCAN+rVV10 by our DFT code, on a shifted 2×2×2 mesh, with the ions' part from the harmonic modes at Γ. One soft mode can dominate that part in a cell.", "known_error": "These weren't themselves checked against measurements. In 356 oxide cells both constants were a median 2% above those of a method in VASP, whose static constant erred by about 25% against measured oxides. That one was 1.6 to 1.8 times too high for five of nine films with much La or Zr, and only 0.4 to 0.6 of the four highest measured constants, those of Nb₂O₅, SrTa₂O₆, LaLuO₃ and a bismuth borate.", "electronic_dielectric_constant": 4.73, "static_dielectric_constant": 30.4, "mean_born_charges_e": {"La": 4.04, "N": -3.21, "O": -2.64, "Si": 3.07}}, "notes_on_the_results": {"remarks": ["1 of the 6 melts showed Bragg peaks at first, and ended amorphous only when cooled again, faster."]}, "run_times": ["r²SCAN+rVV10 relaxation, perturbation theory with a field and Allen–Feldman sums in our DFT code (102 atoms): 762 s on 16 vCPUs (AMD EPYC)."]}